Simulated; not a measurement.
{"title": "Diffusion of Rh through AuAl₂, by Al vacancies", "series": ["Guests in AuAl₂, on the Al site", "Rh in intermetallic compounds, on a host atom's site"], "method": "Plane-wave PAW DFT in our DFT code, in a neutral periodic cell of the ideal crystal, of fixed size, at 0 K, with no zero-point energy or spin–orbit coupling. The learned potential PET-MAD-S 1.6 proposed starting structures, and gives none of the values. r²SCAN relaxed them with quicker settings: a 2×2×2 k-mesh, a smearing of 0.2 eV, coarser grids, larger cores for a host's late metals, and plane waves that fade out around 390 eV. r²SCAN's energies are single points at those structures, on a 6×6×6 mesh (interpolated from a coarser one) with that cutoff at 450 eV and a search for lower electronic and magnetic states, and are extrapolated from a smearing of 0.1 eV to none. PBEsol, RPBE and optB86b-vdW gave single points on the coarse mesh, with spin only where r²SCAN has moments and with those structures stretched to each one's own lattice, and take r²SCAN's correction for the mesh.", "search": "The potential found 29 forms and tried 112 paths between them. r²SCAN then made 31 relaxations, screened the saddles that could matter by single points, and made 22 climbing-image elastic bands, from bent starts. No saddle's vibrations were calculated. The search allows one vacancy, within 5.5 Å of the guest, and at most one host atom on a wrong site, so it leaves out clusters of vacancies. This is diffusion through the perfect lattice, while in a real film grain boundaries are often much faster.", "definitions": "The migration barrier is the highest saddle of the lowest path found on which the guest can travel without end, over the defect's lowest form. The pair has to travel as a whole, so the vacancy must also get round the guest, or leave it and come back. A binding energy is positive where the two attract. The activation energies are the highest saddle over the lone guest on its site, with and without the cost of making the vacancy, and hold at low temperature while few guests are paired. But where a vacancy costs less than the binding energy, most guests on these sites are paired in equilibrium, so the one with equilibrium vacancies counts from the pair, and equals the migration barrier. Clusters aren't allowed for. A guest that prefers another sort of site has to pay that difference too. A removed host atom goes to a reservoir at either of two limits. Each is where the host meets that pure element (face-centred cubic Au; face-centred cubic Al) or, if that comes first, where the other element's vacancies cost nothing. Each method has its own limits, which are named as in r²SCAN. These are outer bounds, which ignore antisites, the host's other compounds and any that the guest would form. A relaxation volume is by how much the defect would swell a free crystal, and directions are on the conventional cell's three axes.", "known_errors": "Against measurements, the main method's activation energies with equilibrium vacancies, taken at a pure element's chemical potential or midway between the two and not at these records' narrower limits, were 51% off on average (2.25 eV, and at worst 101% too high, for Mo in MoSi₂) for 10 cases in TiC, ZrC, NbC, NiAl, MoSi₂, TiSi₂, CoSi₂ and TiN, and 9 were too high. That misses our mark for the values. The other functionals erred alike. The cell's size and the search's limits explain a part. The rest, which wasn't tested, is probably that real samples are off stoichiometry, and diffuse by clusters of defects or along boundaries. So diffusion in a real film may be many decades faster. The barrier wasn't checked apart from the other terms. In tests, a final mesh 1.6 times as dense moved 9 barriers by 0.01 eV on average (0.4% of their size, and 0.03 eV at most), and 21 vacancies' formation energies by 0.03 eV on average (1.4% of their size, and 0.13 eV at most). Cells of twice the size moved 14 barriers by 0.09 eV on average (3.0% of their size, and 0.39 eV at most), and 12 vacancies' formation energies by 0.07 eV on average (2.3% of their size, and 0.29 eV at most). VASP in our DFT code's place moved 7 barriers by 0.01 eV on average (0.3% of their size, and 0.02 eV at most), and 4 vacancies' formation energies by 0.01 eV on average (0.3% of their size, and 0.02 eV at most). The search can miss a lower path or form. Of 53 routes that a test searched again, twice as hard and with other potentials, 4 ended with a saddle or a resting form over 0.1 eV lower, and 2 with one that much higher, by up to 23% of the barrier. Binding energies are less sure in proportion. The denser mesh moved 7 of them by 0.03 eV on average (9% of their size, and 0.06 eV at most), and the larger cells moved 10 by 0.04 eV (10%, and 0.14 eV at most).", "host": {"name": "AuAl₂", "structure": "fluorite", "space_group": "Fm-3m (225)", "r²SCAN lattice constants, Å": [6.012, 6.012, 6.012], "r²SCAN bulk modulus, GPa": 118, "supercell": "96 sites, at least 12.02 Å from their images", "formation energy, eV per atom": {"r²SCAN": -0.48, "PBEsol": -0.45, "RPBE": -0.42, "optB86b-vdW": -0.44}, "r²SCAN mean Bader charges, e": {"Au": -3.81, "Al": 1.9}, "r²SCAN chemical potentials, in eV from the pure elements'": {"Au-rich": {"Au": 0.0, "Al": -0.73}, "Al-rich": {"Au": -1.45, "Al": 0.0}}}, "values": {"migration barrier, eV": {"PBEsol": 2.05, "RPBE": 1.88, "optB86b-vdW": 1.92}, "vacancy's formation energy, eV": {"against pure Al": {"r²SCAN": 1.9, "PBEsol": 1.92, "RPBE": 1.49, "optB86b-vdW": 1.74}, "Au-rich": {"r²SCAN": 1.18, "PBEsol": 1.24, "RPBE": 0.86, "optB86b-vdW": 1.08}, "Al-rich": {"r²SCAN": 1.9, "PBEsol": 1.92, "RPBE": 1.49, "optB86b-vdW": 1.74}}, "activation energy with equilibrium vacancies, eV": {"Au-rich": {"PBEsol": 2.05, "RPBE": 1.88, "optB86b-vdW": 1.92}, "Al-rich": {"PBEsol": 2.73, "RPBE": 2.14, "optB86b-vdW": 2.49}}, "r²SCAN binding energy of a pair 5.21 Å apart, partly with the quicker settings, eV": -0.19, "the path's highest hop that moves the guest": {"in which": "the guest moves 2.58 Å", "its top over the lowest pair, eV": {"PBEsol": 2.05, "RPBE": 1.88, "optB86b-vdW": 1.92}}, "directions": "That barrier is for travel in all three dimensions."}, "rates": {"about": "Each is log₁₀ of a rate in s⁻¹, as ν exp(−E/kT) with that functional's energy. ν is 3.9 THz, the frequency in a sine-shaped well of the limiting hop's r²SCAN height, length and mass. That leaves out the entropy and the number of equivalent hops, which can add two or more decades, and an error of 0.1 eV is 0.75 decades at 400 °C.", "one pair's passages over the highest saddle": {"100 °C": {"r²SCAN": -16.0, "PBEsol": -15.1, "RPBE": -12.8, "optB86b-vdW": -13.3}, "400 °C": {"r²SCAN": -3.3, "PBEsol": -2.8, "RPBE": -1.5, "optB86b-vdW": -1.8}, "800 °C": {"r²SCAN": 2.6, "PBEsol": 3.0, "RPBE": 3.7, "optB86b-vdW": 3.6}}}, "the lowest form, in r²SCAN": {"form": "The guest lies off the sites, 2.58 Å from the nearest. Empty sites: Al (2.6 Å from the guest), Al (2.6 Å from the guest).", "guest's nearest atoms' distances, Å": {"Al": [2.59, 2.59, 2.61, 2.61, 2.63, 2.63], "Au": [2.98, 2.98, 3.01, 3.01, 3.02, 3.02]}, "guest's Bader volume, Å³": 21.8, "guest's moment, μB": 0.0, "relaxation volume, Å³": -5.9, "atoms around the guest (x y z from it, Å)": "Al 1.53 1.53 -1.43; Al -1.53 -1.53 -1.43; Al -1.51 1.52 -1.49; Al 1.52 -1.52 -1.49; Al -1.50 1.50 1.56; Al 1.50 -1.50 1.56; Au 0.00 0.00 2.98; Au 0.00 0.00 -2.98; Au 0.01 -3.01 0.05; Au -3.01 0.00 0.05; Au 0.00 3.02 0.05; Au 3.02 0.00 0.05"}, "the highest saddle, in r²SCAN": {"on a hop in which": "the guest moves 2.58 Å", "guest's nearest atoms' distances, Å": {"Al": [2.5, 2.5, 2.54], "Au": [2.65, 2.68, 2.69]}, "guest's Bader charge, e": -1.06, "guest's Bader volume, Å³": 24.3, "guest's moment, μB": 0.0, "relaxation volume, Å³": 1.6, "atoms around the guest (x y z from it, Å)": "Al 0.65 -2.33 0.64; Al -2.33 0.66 0.63; Al 0.67 0.68 -2.36; Au -0.93 -0.92 2.31; Au 2.34 -0.91 -0.95; Au -0.92 2.34 -0.95; Al 0.62 -2.31 -2.35; Al -2.33 0.63 -2.36"}, "path": {"about": "Energies here are r²SCAN's with the quicker settings, over form A, which is the lowest with the final ones. These hops can be repeated without end, and each round advances the guest by 3.01 Å along [1 0 0] on average.", "forms": {"A": {"energy, eV": 0.0, "form": "The guest lies off the sites, 2.58 Å from the nearest. Empty sites: Al (2.6 Å from the guest), Al (2.6 Å from the guest)."}, "B": {"energy, eV": 0.2, "form": "The guest lies off the sites, 2.6 Å from the nearest. Empty sites: Al (2.6 Å from the guest), Al (2.6 Å from the guest)."}, "C": {"form": "The guest is on a site of Al, 0.1 Å from its centre. Empty site: Al (4.2 Å from the guest)."}, "D": {"energy, eV": 0.93, "form": "The guest is on a site of Au, 0.2 Å from its centre. Empty or shared site: Al (2.5 Å from the guest). An atom of Au (2.7 Å from the guest) stands on a site of Al."}, "E": {"energy, eV": 0.8, "form": "The guest is on a site of Au, 0.05 Å from its centre. Empty or shared site: Al (2.6 Å from the guest). An atom of Au (2.7 Å from the guest) stands on a site of Al."}}, "hops": [{"from": "A", "to": "B", "in which": "an atom of Al moves 2.93 Å", "top, eV": 1.05}, {"from": "B", "to": "A", "in which": "an atom of Al moves 2.93 Å", "top, eV": 1.05}, {"from": "A", "to": "C", "in which": "the guest moves 2.58 Å", "top, eV": 2.11}, {"from": "C", "to": "D", "in which": "an atom of Au moves 2.49 Å and the guest moves 2.38 Å", "top, eV": 1.64}, {"from": "D", "to": "E", "in which": "an atom of Al moves 2.95 Å", "top, eV": 1.79}, {"from": "E", "to": "D", "in which": "an atom of Al moves 2.95 Å", "top, eV": 1.79}, {"from": "D", "to": "C", "in which": "an atom of Au moves 2.49 Å and the guest moves 2.38 Å", "top, eV": 1.64}, {"from": "C", "to": "A", "in which": "the guest moves 2.58 Å", "top, eV": 2.11}]}, "run_times": ["r²SCAN relaxation of the perfect supercell, in our DFT code (96 atoms): 43 s on 16 vCPUs (AMD EPYC).", "r²SCAN single points at the full cutoff, on the fine mesh with a search for lower electronic states, and on the coarse mesh, in our DFT code, 6 runs (95 to 96 atoms): 23 to 31 s each on one H100.", "single points in PBEsol, RPBE, optB86b-vdW, in our DFT code, 4 runs (95 to 96 atoms): 11 to 16 s each on one H100.", "relaxations of a reference crystal or molecule in each functional, in our DFT code, 8 runs (1 to 3 atoms): 5 to 14 s each on 8 vCPUs (AMD EPYC, Intel Xeon).", "a search for forms and paths with the learned potential PET-MAD-S 1.6, which only proposes structures (95 atoms): 1,693 s on 8 vCPUs (AMD EPYC).", "a stretch of the search for the lowest path, which is many r²SCAN relaxations and elastic bands, in our DFT code (95 atoms): 367 s on one H100.", "a search for single sites' forms with the learned potential PET-MAD-S 1.6, which only proposes structures, 2 runs (95 to 96 atoms): 68 to 202 s each on 4 vCPUs (AMD EPYC, Intel Xeon).", "r²SCAN relaxations of one site, in our DFT code, 2 runs (95 to 96 atoms): 123 to 124 s each on 8 vCPUs (AMD EPYC, AMD EPYC 9755)."]}